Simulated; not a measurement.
{"series": "Ions by the loss of X from SbFX2, in the gas", "what_changes": "the ligand X", "about": "These values are gathered from the members' own records, and the series may have further members that aren't given here. A pair of members is compared in the methods that have both. The methods disagree on it if two put it in opposite orders, each by more than any stated margin, and it's otherwise too close to tell if one is within that margin. Signs are counted likewise. A percentage is null where the mean size is within the margin. Agreement between methods doesn't show that they're right.", "quantities": [{"quantity": "the threshold at 0 K of dissociative attachment, with the electron on what is lost, in eV", "methods_and_checks": ["A threshold is the least energy that an electron has to bring for the parts at rest, with no barrier or resonance calculated, and a negative one means that the step gives out energy. Single points in PySCF, in a triple-zeta basis with diffuse functions (quadruple zeta for CCSD(T)), on ωB97X-D3(BJ) structures, with a shared spin–orbit shift and, unless the value is vertical, zero-point energy. A member may never have been made. Each ion has the lowest form that any start reached. Other isomers weren't searched for, and may lie lower. Thresholds of attachment aren't checked against measurements."], "members": [{"member": "e⁻ + SbH2F → SbHF + H⁻ (X = H)", "ωB97M-V": 1.95, "PBE0-D3(BJ)": 2.07, "r²SCAN-D4": 1.99, "B2GP-PLYP-D3(BJ)": 2.14, "CCSD(T)": 2.02}, {"member": "e⁻ + SbFCl2 → SbFCl + Cl⁻ (X = Cl)", "ωB97M-V": -0.12, "PBE0-D3(BJ)": -0.04, "r²SCAN-D4": -0.05, "B2GP-PLYP-D3(BJ)": -0.07, "CCSD(T)": -0.04}, {"member": "e⁻ + SbFBr2 → SbFBr + Br⁻ (X = Br)", "ωB97M-V": -0.45, "PBE0-D3(BJ)": -0.35, "r²SCAN-D4": -0.37, "B2GP-PLYP-D3(BJ)": -0.36, "CCSD(T)": -0.4}], "agreement": {"margin": 0.05, "all methods": {"on_each_member's_sign": {"agree": 2, "disagree": 0, "too_close_to_tell": 1}, "on_each_pair's_order": {"agree": 3, "disagree": 0}}, "PBE0-D3(BJ) against ωB97M-V": {"on_each_member's_sign": {"agree": 2, "disagree": 0, "too_close_to_tell": 1}, "on_each_pair's_order": {"agree": 3, "disagree": 0}, "mean_difference": 0.1, "mean_absolute_difference_as_percent_of_the_mean_size": 11.9, "mean_absolute_difference_in_changes_between_members_as_percent_of_their_mean_size": 1.7}, "r²SCAN-D4 against ωB97M-V": {"on_each_member's_sign": {"agree": 2, "disagree": 0, "too_close_to_tell": 1}, "on_each_pair's_order": {"agree": 3, "disagree": 0}, "mean_difference": 0.0633, "mean_absolute_difference_as_percent_of_the_mean_size": 7.5, "mean_absolute_difference_in_changes_between_members_as_percent_of_their_mean_size": 1.7}, "B2GP-PLYP-D3(BJ) against ωB97M-V": {"on_each_member's_sign": {"agree": 3, "disagree": 0}, "on_each_pair's_order": {"agree": 3, "disagree": 0}, "mean_difference": 0.11, "mean_absolute_difference_as_percent_of_the_mean_size": 13.1, "mean_absolute_difference_in_changes_between_members_as_percent_of_their_mean_size": 5.8}, "CCSD(T) against ωB97M-V": {"on_each_member's_sign": {"agree": 2, "disagree": 0, "too_close_to_tell": 1}, "on_each_pair's_order": {"agree": 3, "disagree": 0}, "mean_difference": 0.0667, "mean_absolute_difference_as_percent_of_the_mean_size": 7.9, "mean_absolute_difference_in_changes_between_members_as_percent_of_their_mean_size": 1.2}}}, {"quantity": "the threshold at 0 K of dissociative ionisation, in eV", "methods_and_checks": ["A threshold is the least energy that an electron has to bring for the parts at rest, with no barrier or resonance calculated, and a negative one means that the step gives out energy. Single points in PySCF, in a triple-zeta basis with diffuse functions (quadruple zeta for CCSD(T)), on ωB97X-D3(BJ) structures, with a shared spin–orbit shift and, unless the value is vertical, zero-point energy. A member may never have been made. Each ion has the lowest form that any start reached. Other isomers weren't searched for, and may lie lower. The check that follows covers only the members that are marked as within it. On 16 measured thresholds of dissociative ionisation (of halomethanes, three hydrides and three carbonyls), ωB97M-V is off by a mean of 0.25 eV (2.1%), which passes the limit of 3% that was set beforehand, as do its trends."], "members": [{"member": "e⁻ + SbH2F → SbHF⁺ + H + 2 e⁻ (X = H)", "ωB97M-V": 11.38, "PBE0-D3(BJ)": 11.38, "r²SCAN-D4": 11.47, "B2GP-PLYP-D3(BJ)": 11.29, "CCSD(T)": 11.36}, {"member": "e⁻ + SbFCl2 → SbFCl⁺ + Cl + 2 e⁻ (X = Cl)", "ωB97M-V": 11.93, "PBE0-D3(BJ)": 11.97, "r²SCAN-D4": 12.01, "B2GP-PLYP-D3(BJ)": 11.87, "CCSD(T)": 11.89}, {"member": "e⁻ + SbFBr2 → SbFBr⁺ + Br + 2 e⁻ (X = Br)", "ωB97M-V": 11.13, "PBE0-D3(BJ)": 11.26, "r²SCAN-D4": 11.3, "B2GP-PLYP-D3(BJ)": 11.16, "CCSD(T)": 11.14}], "agreement": {"margin": 0.05, "all methods": {"on_each_member's_sign": {"agree": 3, "disagree": 0}, "on_each_pair's_order": {"agree": 3, "disagree": 0}}, "PBE0-D3(BJ) against ωB97M-V": {"on_each_member's_sign": {"agree": 3, "disagree": 0}, "on_each_pair's_order": {"agree": 3, "disagree": 0}, "mean_difference": 0.0567, "mean_absolute_difference_as_percent_of_the_mean_size": 0.5, "mean_absolute_difference_in_changes_between_members_as_percent_of_their_mean_size": 16.2}, "r²SCAN-D4 against ωB97M-V": {"on_each_member's_sign": {"agree": 3, "disagree": 0}, "on_each_pair's_order": {"agree": 3, "disagree": 0}, "mean_difference": 0.113, "mean_absolute_difference_as_percent_of_the_mean_size": 1.0, "mean_absolute_difference_in_changes_between_members_as_percent_of_their_mean_size": 11.2}, "B2GP-PLYP-D3(BJ) against ωB97M-V": {"on_each_member's_sign": {"agree": 3, "disagree": 0}, "on_each_pair's_order": {"agree": 3, "disagree": 0}, "mean_difference": -0.04, "mean_absolute_difference_as_percent_of_the_mean_size": 0.5, "mean_absolute_difference_in_changes_between_members_as_percent_of_their_mean_size": 15.0}, "CCSD(T) against ωB97M-V": {"on_each_member's_sign": {"agree": 3, "disagree": 0}, "on_each_pair's_order": {"agree": 3, "disagree": 0}, "mean_difference": -0.0167, "mean_absolute_difference_as_percent_of_the_mean_size": 0.2, "mean_absolute_difference_in_changes_between_members_as_percent_of_their_mean_size": 6.2}}}, {"quantity": "the threshold at 0 K of dissociative attachment, with the electron on what remains, in eV", "methods_and_checks": ["A threshold is the least energy that an electron has to bring for the parts at rest, with no barrier or resonance calculated, and a negative one means that the step gives out energy. Single points in PySCF, in a triple-zeta basis with diffuse functions (quadruple zeta for CCSD(T)), on ωB97X-D3(BJ) structures, with a shared spin–orbit shift and, unless the value is vertical, zero-point energy. A member may never have been made. Each ion has the lowest form that any start reached. Other isomers weren't searched for, and may lie lower. Thresholds of attachment aren't checked against measurements."], "members": [{"member": "e⁻ + SbH2F → SbHF⁻ + H (X = H)", "ωB97M-V": 1.33, "PBE0-D3(BJ)": 1.3, "r²SCAN-D4": 1.37, "B2GP-PLYP-D3(BJ)": 1.33, "CCSD(T)": 1.35}, {"member": "e⁻ + SbFCl2 → SbFCl⁻ + Cl (X = Cl)", "note": "The methods disagree on the spin of SbFCl⁻: the triplet is lower in r²SCAN-D4, by up to 0.03 eV. The relaxed SbFCl⁻ is taken as the singlet in every method.", "ωB97M-V": 1.81, "PBE0-D3(BJ)": 1.9, "r²SCAN-D4": 2.01, "B2GP-PLYP-D3(BJ)": 1.85, "CCSD(T)": 1.83}, {"member": "e⁻ + SbFBr2 → SbFBr⁻ + Br (X = Br)", "note": "The methods disagree on the spin of SbFBr⁻: the triplet is lower in PBE0-D3(BJ) and r²SCAN-D4, by up to 0.08 eV. The relaxed SbFBr⁻ is taken as the singlet in every method.", "ωB97M-V": 1.06, "PBE0-D3(BJ)": 1.28, "r²SCAN-D4": 1.39, "B2GP-PLYP-D3(BJ)": 1.22, "CCSD(T)": 1.13}], "agreement": {"margin": 0.05, "all methods": {"on_each_member's_sign": {"agree": 3, "disagree": 0}, "on_each_pair's_order": {"agree": 2, "disagree": 0, "too_close_to_tell": 1}}, "PBE0-D3(BJ) against ωB97M-V": {"on_each_member's_sign": {"agree": 3, "disagree": 0}, "on_each_pair's_order": {"agree": 2, "disagree": 0, "too_close_to_tell": 1}, "mean_difference": 0.0933, "mean_absolute_difference_as_percent_of_the_mean_size": 8.1, "mean_absolute_difference_in_changes_between_members_as_percent_of_their_mean_size": 33.3}, "r²SCAN-D4 against ωB97M-V": {"on_each_member's_sign": {"agree": 3, "disagree": 0}, "on_each_pair's_order": {"agree": 2, "disagree": 0, "too_close_to_tell": 1}, "mean_difference": 0.19, "mean_absolute_difference_as_percent_of_the_mean_size": 13.6, "mean_absolute_difference_in_changes_between_members_as_percent_of_their_mean_size": 38.7}, "B2GP-PLYP-D3(BJ) against ωB97M-V": {"on_each_member's_sign": {"agree": 3, "disagree": 0}, "on_each_pair's_order": {"agree": 3, "disagree": 0}, "mean_difference": 0.0667, "mean_absolute_difference_as_percent_of_the_mean_size": 4.8, "mean_absolute_difference_in_changes_between_members_as_percent_of_their_mean_size": 21.3}, "CCSD(T) against ωB97M-V": {"on_each_member's_sign": {"agree": 3, "disagree": 0}, "on_each_pair's_order": {"agree": 3, "disagree": 0}, "mean_difference": 0.0367, "mean_absolute_difference_as_percent_of_the_mean_size": 2.6, "mean_absolute_difference_in_changes_between_members_as_percent_of_their_mean_size": 6.7}}}]}